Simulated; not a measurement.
{"fragment": "WBr2", "formula": "WBr2", "face": "W(110)", "about": "Part of a network of reactions for the thermal atomic layer deposition of W on itself. The slab was cut from the crystal at rev-vdW-DF2's lattice (a = 3.172 Å), and is 6.7 Å thick, with its lowest 50% of atoms held. In rev-vdW-DF2's tests of this slab with Cl, CO and an adatom, a finer k-mesh than the energies' moved an energy of adsorption by up to 0.04 eV (2.1%), a wider cell (where the site was the same) by 0.010 eV (0.5%), and more held layers by 0.02 eV (0.8%), where the percentages are of those energies' mean size.", "method": "Plane-wave PAW DFT. rev-vdW-DF2 made the structures and vibrations, from starts that learned potentials proposed, and r²SCAN+rVV10, optB88-vdW and RPBE are single points on those structures. optB88-vdW is close kin to rev-vdW-DF2, so their agreement shows little, and RPBE has no dispersion, so it binds large fragments too weakly. A star marks what is adsorbed. Each fragment is alone in its cell on a clean face, where a film that grows is crowded and rough. Energies are electronic, with no zero-point energy unless they say so. The slab is W64, with its lowest 32 atoms held, in a cell of 1.14 nm² by 22.5 Å, with a dipole correction. Its k-mesh is 3×3 for structures and 3×3 for energies, which are extrapolated from a Gaussian smearing of 0.2 eV. Each energy had a search for lower electronic states. rev-vdW-DF2's also tested for a magnet, and the other methods have spin only where it found one. Free molecules and solids were relaxed in rev-vdW-DF2 too, in cells and meshes of their own, and each method has one cutoff for them and the slab. Atoms count as bonded within 1.22 times the sum of their covalent radii plus 0.1 Å, and hollows of different stacking aren't told apart. Wavenumbers are with the slab held still, so by the reduced mass the stretch of a bond to one of its atoms is too low, by up to about half where that atom is much the lighter.", "search": "The learned potential PET-MAD relaxed 112 starts, which were made by docking it at random sites. It then tried 64 changes to the lowest. Another learned potential relaxed 144 more starts. DFT relaxed 4 of the proposed structures.", "known_errors": ["Against 9 binding energies of H, O and small molecules on Ru, Rh and Ir, derived from measurements, the mean absolute error was 0.33 eV (29% of the mean size) in rev-vdW-DF2, 0.49 (43%) in r²SCAN+rVV10, 0.33 (29%) in optB88-vdW and 0.29 (25%) in RPBE. In rev-vdW-DF2, all of them were too strong. RPBE's error is mostly that of NH₃ and two alkanes, which it binds too weakly or not at all. In rev-vdW-DF2, 7 differences between them of over 0.2 eV (0.61 on average) were 25% off, and 100% had the right sign. So rev-vdW-DF2 missed our pass mark (0.2 eV and 25%, with differences under 50% off and 85% right in sign). Trends between faces are barely tested. No measured case had a halogen, a precursor or a large ligand, or was on Mo or a compound.", "In all 26 whole reactions that were checked against tabulated enthalpies (of metal halides, carbonyls and RuO₄), all four methods put the way from the gaseous precursor to the film too far uphill, by a mean 1.6 to 1.9 eV a molecule (47% to 57% of the mean size). Their spread doesn't show this error, and how it's shared among the steps is unknown.", "A random 75 early fragments were searched again, about three times as hard and from another seed. In rev-vdW-DF2 that found a state over 0.1 eV lower (3% of a mean formation energy) in 6 of them, by at most 0.8 eV. The larger ones among them had had about 50 to 65 starts on PET-MAD, where later ones have 112."], "first_starts_that_became_something_else_on_PET-MAD": {"WBr* + Br*": 21, "W* + 2 Br*": 12}, "formation_energy_eV": {"reaction": "W(solid) + 2 HBr(g) → WBr2* + H2(g)", "rev-vdW-DF2": -2.96, "r²SCAN+rVV10": -3.18, "optB88-vdW": -3.11, "RPBE": -2.18, "range": "1.00 eV, 35% of their mean size (0.22 eV without RPBE)", "signs": "agree"}, "in_rev-vdW-DF2": {"bonded": "W to 4 W; Br to 1 W (×2)", "bonds_to_the_slab_Å": {"W1–W(s)": [2.53, 2.53, 2.96, 2.96], "Br2–W(s)": [2.74], "Br3–W(s)": [2.74]}, "own_bonds_Å": {"W1–Br2": 2.5, "W1–Br3": 2.5}, "bader_charge_e": -0.56, "bader_charges_e": {"W1": 0.4, "Br2": -0.48, "Br3": -0.48}, "work_function_eV": {"clean": 5.02, "with_it": 4.71}, "d_band_centre_of_the_bonded_atoms_when_clean_eV": 0.0, "largest_move_of_a_slab_atom_Å": 0.1, "wavenumbers_cm-1": "51 53 54 96 103 103 157 194 227", "poses_and_their_eV_above_it_on_the_structures_mesh": [["W to 4 W; Br to 1 W (×2)", 0.0], ["W to 4 W; Br to 1 W (×2)", 0.51]], "structure_Å": "W1 0.00 0.00 1.99; Br2 1.92 -1.36 2.83; Br3 -1.92 1.36 2.83; W(s) -0.92 -1.31 0.04; W(s) -1.85 1.31 0.10; W(s) 1.85 -1.31 0.10; W(s) 0.93 1.31 0.04"}, "run_times": ["a search for a fragment's poses with the learned potential PET-MAD (67 atoms): 220 s on 16 vCPUs (Intel Xeon).", "relaxations with a learned potential, and not DFT (67 atoms): 13 s on one shared H100.", "rev-vdW-DF2 relaxation of a slab, 5 runs (64 to 67 atoms): 78 to 471 s each on 16 vCPUs (AMD EPYC, Intel Xeon).", "rev-vdW-DF2 single point on a slab, with a search for lower electronic states, 3 runs (64 to 67 atoms): 35 to 337 s each on 16 vCPUs (AMD EPYC).", "r²SCAN+rVV10 single point on a slab, with a search for lower electronic states, 2 runs (64 to 67 atoms): 196 to 231 s each on 16 vCPUs (Intel Xeon).", "optB88-vdW single point on a slab, with a search for lower electronic states, 2 runs (64 to 67 atoms): 75 to 83 s each on 16 vCPUs (AMD EPYC, Intel Xeon).", "RPBE single point on a slab, with a search for lower electronic states, 2 runs (64 to 67 atoms): 36 to 60 s each on 16 vCPUs (AMD EPYC).", "rev-vdW-DF2 force constants of an adsorbate by finite differences in the DFT code (67 atoms): 1,043 s on 16 vCPUs (Intel Xeon)."]}